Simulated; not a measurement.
{"formula": "C11H14N4", "space_group": "P-1", "property": "electric field gradients and quadrupole couplings", "method": {"name": "r²SCAN+rVV10", "program": "dft", "known_error": "In our tests on 74 crystals, 83 quadrupole couplings of various elements lay typically 10% from the measured ones, and within 25% four times in five, though small ones can be far off."}, "notes": ["The gradients are for atoms at rest. Vzz is the tensor's principal value of largest size. A coupling is the size of eQVzz/h, for the isotope's tabulated quadrupole moment Q (Stone, IAEA, INDC(NDS)-0833, 2021). A site's number counts its element's sites in the structure's order.", "Our tests had no ²H, and no ¹⁴N in a molecule. Where water or a CH₃, NH₃ or NH₄ group turns, a measured coupling is an average, and can be far smaller.", "The remaining notes are on the crystal's structure and ground state.", "In a crystal of molecules, the gap in r²SCAN+rVV10 was typically 35 to 45% narrower than by G₀W₀ in our tests."], "caution": "Some of these results are doubtful; see the notes after them.", "values": {"sites": {"C1": {"Vzz_1e21_V_per_m2": -3.29, "asymmetry": 0.92}, "C2": {"Vzz_1e21_V_per_m2": 1.87, "asymmetry": 0.84}, "C3": {"Vzz_1e21_V_per_m2": -2.49, "asymmetry": 0.15}, "C4": {"Vzz_1e21_V_per_m2": 0.78, "asymmetry": 0.71}, "C5": {"Vzz_1e21_V_per_m2": 2.48, "asymmetry": 0.79}, "C6": {"Vzz_1e21_V_per_m2": 1.08, "asymmetry": 0.24}, "C7": {"Vzz_1e21_V_per_m2": 0.85, "asymmetry": 0.12}, "C8": {"Vzz_1e21_V_per_m2": 1.84, "asymmetry": 0.5}, "C9": {"Vzz_1e21_V_per_m2": 2.84, "asymmetry": 0.6}, "C10": {"Vzz_1e21_V_per_m2": 3.67, "asymmetry": 0.11}, "C11": {"Vzz_1e21_V_per_m2": 1.95, "asymmetry": 0.25}, "H1": {"Vzz_1e21_V_per_m2": 2.69, "asymmetry": 0.08, "isotope": "2H", "quadrupole_coupling_size_MHz": 0.186, "highest_NQR_line_MHz": 0.143}, "H2": {"Vzz_1e21_V_per_m2": 2.97, "asymmetry": 0.24, "isotope": "2H", "quadrupole_coupling_size_MHz": 0.205, "highest_NQR_line_MHz": 0.166}, "H3": {"Vzz_1e21_V_per_m2": 2.76, "asymmetry": 0.03, "isotope": "2H", "quadrupole_coupling_size_MHz": 0.191, "highest_NQR_line_MHz": 0.144}, "H4": {"Vzz_1e21_V_per_m2": 2.71, "asymmetry": 0.06, "isotope": "2H", "quadrupole_coupling_size_MHz": 0.187, "highest_NQR_line_MHz": 0.144}, "H5": {"Vzz_1e21_V_per_m2": 2.81, "asymmetry": 0.03, "isotope": "2H", "quadrupole_coupling_size_MHz": 0.194, "highest_NQR_line_MHz": 0.147}, "H6": {"Vzz_1e21_V_per_m2": 2.73, "asymmetry": 0.03, "isotope": "2H", "quadrupole_coupling_size_MHz": 0.189, "highest_NQR_line_MHz": 0.143}, "H7": {"Vzz_1e21_V_per_m2": 2.88, "asymmetry": 0.08, "isotope": "2H", "quadrupole_coupling_size_MHz": 0.199, "highest_NQR_line_MHz": 0.153}, "H8": {"Vzz_1e21_V_per_m2": 2.7, "asymmetry": 0.03, "isotope": "2H", "quadrupole_coupling_size_MHz": 0.186, "highest_NQR_line_MHz": 0.141}, "H9": {"Vzz_1e21_V_per_m2": 2.83, "asymmetry": 0.04, "isotope": "2H", "quadrupole_coupling_size_MHz": 0.195, "highest_NQR_line_MHz": 0.149}, "H10": {"Vzz_1e21_V_per_m2": 2.8, "asymmetry": 0.02, "isotope": "2H", "quadrupole_coupling_size_MHz": 0.194, "highest_NQR_line_MHz": 0.146}, "H11": {"Vzz_1e21_V_per_m2": 3.01, "asymmetry": 0.08, "isotope": "2H", "quadrupole_coupling_size_MHz": 0.208, "highest_NQR_line_MHz": 0.16}, "H12": {"Vzz_1e21_V_per_m2": 2.93, "asymmetry": 0.08, "isotope": "2H", "quadrupole_coupling_size_MHz": 0.203, "highest_NQR_line_MHz": 0.156}, "H13": {"Vzz_1e21_V_per_m2": 2.82, "asymmetry": 0.07, "isotope": "2H", "quadrupole_coupling_size_MHz": 0.195, "highest_NQR_line_MHz": 0.149}, "H14": {"Vzz_1e21_V_per_m2": 2.84, "asymmetry": 0.04, "isotope": "2H", "quadrupole_coupling_size_MHz": 0.196, "highest_NQR_line_MHz": 0.149}, "N1": {"Vzz_1e21_V_per_m2": -9.39, "asymmetry": 0.37, "Vzz_axis": "at 86° to the line to its nearest atom, an H", "isotope": "14N", "quadrupole_coupling_size_MHz": 4.64, "highest_NQR_line_MHz": 3.91}, "N2": {"Vzz_1e21_V_per_m2": 7.98, "asymmetry": 0.88, "Vzz_axis": "at 55° to its shortest bond (to C)", "isotope": "14N", "quadrupole_coupling_size_MHz": 3.95, "highest_NQR_line_MHz": 3.82}, "N3": {"Vzz_1e21_V_per_m2": -7.24, "asymmetry": 0.49, "Vzz_axis": "at 89° to its shortest bond (to C)", "isotope": "14N", "quadrupole_coupling_size_MHz": 3.58, "highest_NQR_line_MHz": 3.12}, "N4": {"Vzz_1e21_V_per_m2": -8.51, "asymmetry": 0.06, "Vzz_axis": "at 58° to its shortest bond (to C)", "isotope": "14N", "quadrupole_coupling_size_MHz": 4.2, "highest_NQR_line_MHz": 3.22}}}, "structure": {"cell": {"a": 8.276, "b": 8.406, "c": 8.938, "alpha": 71.22, "beta": 89.4, "gamma": 58.14}, "sites": [["C", "2i", -0.0108, 0.1915, 0.1619], ["C", "2i", 0.198, 0.6745, 0.3862], ["C", "2i", 0.207, 0.9158, 0.4307], ["C", "2i", 0.2196, 0.483, 0.3994], ["C", "2i", 0.2082, 0.2339, 0.9913], ["C", "2i", 0.243, 0.0427, 0.4893], ["C", "2i", 0.2733, 0.7137, 0.5003], ["C", "2i", 0.2855, 0.2216, 0.8508], ["C", "2i", 0.4156, 0.3051, 0.0737], ["C", "2i", 0.4345, 0.2498, 0.8276], ["C", "2i", 0.4979, 0.7055, 0.0591], ["H", "2i", -0.0045, 0.2893, 0.2139], ["H", "2i", 0.017, 0.1684, 0.9335], ["H", "2i", 0.1085, 0.1652, 0.5044], ["H", "2i", 0.1609, 0.763, 0.8636], ["H", "2i", 0.1519, 0.4395, 0.4958], ["H", "2i", 0.1544, 0.4961, 0.287], ["H", "2i", 0.2299, 0.1847, 0.767], ["H", "2i", 0.3045, 0.1106, 0.4029], ["H", "2i", 0.3428, 0.9519, 0.6056], ["H", "2i", 0.3725, 0.3589, 0.4306], ["H", "2i", 0.3635, 0.609, 0.6178], ["H", "2i", 0.3801, 0.6837, 0.0738], ["H", "2i", 0.4629, 0.34, 0.1649], ["H", "2i", 0.5, 0.2366, 0.7228], ["N", "2i", 0.0606, 0.2058, 0.0158], ["N", "2i", 0.0909, 0.8419, 0.2552], ["N", "2i", 0.0977, 0.9868, 0.2844], ["N", "2i", 0.2736, 0.2739, 0.1015]], "relaxed_in": "r²SCAN+rVV10", "starting_structure": "a measured one from the Crystallography Open Database"}, "ground_state": {"method": "r²SCAN+rVV10", "program": "dft", "energy_above_hull_meV_per_atom": 170, "magnetic_order": "none"}, "notes_on_the_results": {"notes": ["By Löwdin's projections, N1's p orbital along the axis of Vzz holds 1.67 electrons, and the two across it 1.22 each on average; N2's p orbital along the axis of Vzz holds 0.99 electrons, and the two across it 1.42 each on average; N4's p orbital along the axis of Vzz holds 1.60 electrons, and the two across it 1.18 each on average. These counts move charge from anions to cations, so they compare only between sites with like neighbours, and to about 0.03 electron. In our tests such counts followed large changes of a gradient, but not always those of about 10%.", "Where the asymmetry is near 1, Vzz's sign and axis say little.", "The remaining notes are on the crystal's structure and ground state.", "Its volume ends 9% smaller than in the measured structure from which it began. The calculation leaves out thermal and zero-point expansion."]}, "run_times": {"this_property": ["r²SCAN+rVV10 single point with electric field gradients (58 atoms, 90 k-points): 29 s on 16 vCPUs (AMD EPYC).", "r²SCAN+rVV10 single point (58 atoms, 90 k-points): 28 s on 16 vCPUs (AMD EPYC).", "Together these used 15 vCPU-minutes."]}}